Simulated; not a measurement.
{"formula": "Lu(TeO3)F", "space_group": "P2_1/m", "property": "relaxed structure and formation energy", "method": {"name": "r²SCAN", "program": "our DFT code", "known_error": "On oxides and halides in our tests, it missed measured formation enthalpies by 0.07 eV per atom and volumes by 1% on average. Its competing phases and elements may have used any of our builds. Put on one zero, their energies agreed within 0.13 meV per atom in nine of ten, but about one magnetic run in fifty ended in another state."}, "notes": ["A learned potential took the relaxation's first steps, and DFT finished it. No distortion of lower symmetry was looked for, except any that an order of spins or orbitals brings, so the crystal may be unstable against one.", "The values with spin–orbit coupling rest on a further run, with no atom moved. All the others leave it out. In our tests on six compounds, our DFT code and VASP differed by 0.01 eV per atom on average in the coupling's effect on the formation energy.", "The hull is built from a list of measured and predicted phases of these elements, in the same method. Most of those were relaxed by a learned potential and then loosely by DFT, which in a few left the potential's cell as it was.", "A label such as O1 counts that element's sites, in the structure's order.", "The formation energy is relative to hcp Lu (ferromagnetic in r²SCAN, unlike the real metal; the moments lower that metal by about 25 meV per Lu atom), trigonal Te, O₂ molecules and F₂ molecules.", "Our list of phases has no other structure of this formula, so none was compared.", "The gap in r²SCAN is typically 20 to 30% too narrow, by our tests."], "values": {"formation_energy_eV_per_atom": -2.628, "energy_above_hull_meV_per_atom": 18, "cohesive_energy_eV_per_atom": 5.29, "band_gap_eV": 3.55, "gap_is_direct": false, "least_direct_gap_eV": 3.66, "density_g_per_cm3": 6.08, "volume_Å3_per_atom": 16.83, "magnetic_order": "none", "formation_energy_with_spin_orbit_eV_per_atom": -2.616, "band_gap_with_spin_orbit_eV": 3.52, "least_direct_gap_with_spin_orbit_eV": 3.63, "dimensions_of_bonding": 3, "is_polar": false, "nearest_neighbours_Å": {"Te–O": 1.84, "Lu–F": 2.15}, "neighbours": {"Lu": "2 F at 2.15 and 2.17 Å and 5 O (1 at 2.23, 2 at 2.24 and 2 at 2.37 Å) [LuF₂O₅ pentagonal bipyramid]", "Te": "3 O (1 at 1.84 and 2 at 1.88 Å) [TeO₃ trigonal pyramid]", "O1": "1 Te at 1.84 Å and 1 Lu at 2.23 Å", "O2": "1 Te at 1.88 Å and 2 Lu at 2.24 and 2.37 Å", "F": "2 Lu at 2.15 and 2.17 Å (180° apart)"}, "shortest_distances_of_other_pairs_Å": {"Lu–Lu": 3.83}, "lowest_mixture_of_other_formulas": [{"formula": "Lu3(TeO3)4F", "space_group": "P6_3", "share_of_atoms": 0.833, "formation_energy_eV_per_atom": -2.297, "structure_is_by_analogy": true}, {"formula": "LuF3", "space_group": "Pnma", "share_of_atoms": 0.167, "formation_energy_eV_per_atom": -4.392, "structure_is_by_analogy": true}], "energy_above_that_mixture_meV_per_atom": 18}, "structure": {"cell": {"a": 4.324, "b": 6.961, "c": 6.717, "beta": 92.51}, "sites": [["Lu", "2e", 0.0379, 0.25, 0.1181], ["Te", "2e", 0.7915, 0.25, 0.6449], ["O", "2e", 0.0777, 0.25, 0.4495], ["O", "4f", 0.038, 0.5666, 0.1767], ["F", "2e", 0.5353, 0.25, 0.1192]], "relaxed_in": "r²SCAN", "before_relaxation": {"source": "a calculated one, made by putting other elements into a structure from the Materials Project or the Crystallography Open Database and relaxing it with the learned potential PET-OMat", "space_group": "P2_1/m", "cell": {"a": 4.318, "b": 6.995, "c": 6.753, "beta": 95.25}, "sites": [["Lu", "2e", 0.0354, 0.25, 0.1184], ["Te", "2e", 0.7898, 0.25, 0.6368], ["O", "2e", 0.087, 0.25, 0.4517], ["O", "4f", 0.0451, 0.5661, 0.1745], ["F", "2e", 0.5338, 0.25, 0.1237]]}}, "notes_on_the_results": {"notes": ["Through its 5 O and 2 F, Lu shares edges with 2 Lu and 1 Te, and corners with 2 Lu and 3 Te. Through its 3 O, Te shares an edge with 1 Lu, and corners with 3 Lu.", "No moments survive from a start with parallel spins.", "The band gap is indirect, from the zone-boundary point k = (0.5, 0.5, 0) to the zone-boundary point k = (0.5, 0, −0.5). The least direct gap lies at the zone-boundary point k = (0.5, 0, −0.5). Here k is in the reciprocal axes of the conventional cell."]}, "run_times": {"relaxation_and_ground_state": ["The learned potential PET-MAD, first guess at the structure, which DFT may not use (12 atoms): 13 s on 4 vCPUs (AMD EPYC).", "Our DFT code, r²SCAN single point, 3 runs (12 atoms): from 7 s (36 k-points) to 21 s (192 k-points) on 4 vCPUs (Intel Xeon 6975P-C), summing to 40 s.", "Our DFT code, r²SCAN relaxation (12 atoms, 48 k-points, 6 steps): 21 s on 4 vCPUs (AMD EPYC).", "Our DFT code, r²SCAN single point with band energies (12 atoms, 48 k-points, bands at 102 k-points): 6 s on 16 vCPUs (AMD EPYC).", "Our DFT code, r²SCAN single point with band energies (12 atoms, 48 k-points, bands at 20 k-points): 11 s on 4 vCPUs (AMD EPYC).", "Our DFT code, r²SCAN+SOC single point with band energies (12 atoms, 36 k-points, bands at 15 k-points): 28 s on 4 vCPUs (Intel Xeon 6975P-C).", "Together these used 9.1 vCPU-minutes."]}}